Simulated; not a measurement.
{"formula": "RbFeSbF6", "space_group": "P1", "property": "effective masses", "method": {"name": "r²SCAN+U without spin–orbit coupling or phonons, as the bare bands' conductivity masses, averaged over each edge's carriers at 300 K", "program": "The DFT code and BoltzTraP2 26.3.1"}, "notes": ["A carrier's mass is the harmonic mean over directions.", "The distance to the next band is the least at one k-point, among the states within 0.1 eV of the edge.", "A density-of-states mass is that of one band with both spins which would hold as many carriers.", "Spin–orbit coupling on its heavy atoms can change the masses markedly.", "The moments are held in their order, which a real crystal may have lost at 300 K. Another order, even of nearly the same energy, can halve or double a heavy mass.", "Values are capped at 50 mₑ. A heavier mass is only rough, and the interpolation's noise can make it far too light.", "These masses can depend strongly on the U, and with the same U two codes differed by a quarter in one of our tests. Real carriers in such a crystal may hop as small polarons, which are left out.", "Coordinates of k are in the reciprocal axes of the conventional cell.", "The remaining notes are on the crystal's structure and ground state.", "In our tests on five chlorides and bromides, the gap in r²SCAN with a U was up to 1.5 eV too narrow. We have tested no fluoride, whose gap may be several eV too narrow.", "r²SCAN+U can choose the wrong magnetic order, or give one to a crystal that really has none."], "caution": "Some of these results are doubtful; see the notes after them.", "structure": {"cell": {"a": 5.32, "b": 5.471, "c": 6.068, "alpha": 60.04, "beta": 88.48, "gamma": 89.01}, "sites": [["Rb", "1a", 0, 0, 0], ["Fe", "1a", 0.5574, 0.3675, 0.3028], ["Sb", "1a", 0.4984, 0.6725, 0.6369], ["F", "1a", 0.2908, 0.3634, 0.1007], ["F", "1a", 0.3705, 0.0394, 0.639], ["F", "1a", 0.4509, 0.7721, 0.2404], ["F", "1a", 0.7718, 0.431, 0.5485], ["F", "1a", 0.7563, 0.973, 0.4372], ["F", "1a", 0.7433, 0.5879, 0.9242]], "relaxed_in": "r²SCAN+U (U = 2.5 eV on Fe)", "starting_structure": "a calculated one from the Alexandria database"}, "values": {"electron_mass_mₑ": 3.2, "electron_masses_by_direction_mₑ": {"at 5° from b": 2.0, "at 25° from the normal to the ab plane": 4.2, "at 24° from the normal to the bc plane": 5.1}, "electron_density_of_states_mass_mₑ": 1.9, "effective_density_of_conduction_states_at_300_K_per_cm3": 6.5e+19, "conduction_bottom_at": "zone-boundary point k = (0, 0.5, 0.5)", "distance_to_the_next_conduction_band_of_its_spin_eV": 0.17, "distance_to_the_conduction_bottom_of_the_other_spin_eV": 0.11, "hole_mass_mₑ": "over 50", "hole_masses_by_direction_mₑ": {"at 13° from the normal to the ac plane": "over 50", "at 13° from c": "over 50", "normal to the bc plane": "over 50"}, "hole_density_of_states_mass_mₑ": 23, "effective_density_of_valence_states_at_300_K_per_cm3": 2.8e+21, "valence_top_at": "zone-boundary point k = (0.5, 0, 0.5)", "distance_to_the_next_valence_band_of_its_spin_eV": 1.55, "distance_to_the_valence_top_of_the_other_spin_eV": 1.37}, "ground_state": {"method": "r²SCAN+U", "program": "dft", "energy_above_hull_meV_per_atom": 84, "magnetic_order": "ferromagnetic", "kind_of_order_is_decided_in_this_method": false}, "notes_on_the_results": {"notes": ["Holes, whose edge lies at the zone-boundary point k = (0.5, 0, 0.5): 55 mₑ at 13° from the normal to the ac plane, 150 at 13° from c and 1200 normal to the bc plane, with a harmonic mean of 120. Their density-of-states mass, that of one band with both spins which would hold as many carriers as all their valleys do, is 22.9 mₑ. At the edge's own wavevector, the next band of its spin lies 1.75 eV lower. Among the states within 0.1 eV of the edge, that vertical distance falls to about 1.55 eV. The other spin's edge lies about 1.37 eV lower.", "The remaining notes are on the crystal's structure and ground state.", "The crystal's relaxation moved far from the starting structure.", "The magnetic order is undecided, since the lowest states are too close to rank with confidence."], "on_the_method": {"known_error": "We have no test on magnets or on bands as narrow as its electrons' and holes', whose masses depend strongly on the functional and the U, and whose real carriers often hop as small polarons."}}, "run_times": {"this_property": ["r²SCAN+U single point with band energies, 5 runs (9 atoms, 294 k-points, spin-polarised): from 37 s (bands at 263 k-points) to 62 s (bands at 320 k-points) on 16 vCPUs (Intel Xeon), summing to 4.2 min.", "BoltzTraP2, band interpolation and Boltzmann transport (9 atoms, 5 bands, 695 irreducible k-points): 14 s on 4 vCPUs (AMD EPYC).", "Together these used 67 vCPU-minutes."]}}